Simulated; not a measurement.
{"material": "La₂Ni₃ on InP(110)", "family": "metallic compounds on III–V and II–VI semiconductors", "design": {"semiconductor": "InP", "face": "(110)", "contact": "La2Ni3"}, "name": "La₂Ni₃ on InP(110)", "semiconductor": "InP", "semiconductor_face": "(110)", "contact": "La2Ni3", "contact_structure": "relaxed from COD 1540869", "contact_space_group": "Cmce", "spin": "none, so any magnetic order is left out", "terminating_element": null, "segregated_element": null, "method": "Periodic cells of alternating semiconductor and contact, each with two interfaces and its own orientation of the contact, which takes the strain. The learned potential PET-MAD chose each cell's endings and arrangement. Our DFT code then relaxed all but the semiconductor's middle in r²SCAN (PAW, 480 eV). A barrier joins r²SCAN's Fermi level to the bulk's HSE06 band edges through the electrostatic potential in that middle, with spin–orbit coupling in the valence edge. It and the interface energy are means of the cell's two interfaces. The interface energy is against the bulk semiconductor and the strained contact, whose strain energy is the learned potential's, at the chemical potentials given, and against the pure element for any added atoms. A relaxation has settled once its forces are under 0.12 eV/Å and the next step promises under 0.03 eV, or once they are under 0.35 eV/Å and two steps have gained under 0.03 eV.", "check_against_measurements": {"summary": "This method failed its comparison with measurements on such contacts. Against 47 published barriers of cleanly laid contacts on III–V crystals, nearly all pure metals and two on an antimony-covered face, it was 0.30 eV off (root mean square), and 0.19 eV too low on average. The difference between two contacts on one crystal was 0.22 eV off, which is worse than the 0.17 eV of predicting none, though the difference between two semiconductors under one metal did beat that. These compounds, the ordered alloys and interface energies are unchecked. So these values are this method's, and aren't known to be a real contact's.", "properties": {}}, "notes": ["every interface is clean and at 0 K; the search lets the outer 3 to 4 Å of each crystal mix, which for a reactive metal can take up most or all of the contact, as that may be only 11 Å thick", "the search is short and can miss the lowest arrangement, and the barriers have no image lowering or band bending", "the k-mesh is shifted to leave out the zone's centre, so states at a band's very edge aren't sampled; a negative barrier means that the Fermi level lies in the band, and its size is rough", "VASP supplied the band edges' small steps from the k-mesh to the true extrema, and the spin–orbit shift"], "caution": "Some of these results are doubtful; see the notes after them.", "electron_barrier_eV": 0.36, "hole_barrier_eV": 0.98, "hse06_band_gap_eV": 1.34, "interface_energy_J_per_m2": -1.59, "values_are": "means over the cells", "cells_without_a_result": 0, "barrier_standard_error_eV": 0.26, "barrier_standard_error_is": "from the difference between a cell's two interfaces", "chemical_potentials_against_the_elements_eV": {"In": -0.38, "P": -0.38, "La": -0.34, "Ni": -0.23}, "cells": [{"contact_face": "(111)", "contact_strains_percent": [6.8, -6.1], "area_angstrom2": 98.6, "formula": "In46La31Ni40P50", "electron_barrier_eV": 0.36, "hole_barrier_eV": 0.98, "interface_energy_J_per_m2": -1.59, "rough_electron_barriers_at_the_semiconductors_upper_and_lower_faces_from_the_field_in_its_middle_eV": [0.62, 0.1], "depth_of_the_deepest_atom_whose_bonding_differs_from_the_bulks_angstrom": 4.0, "k_mesh": [4, 4, 1], "largest_force_eV_per_angstrom": 0.034, "relaxation_settled": true, "thickest_mixed_layer_angstrom": 5.0, "contact_atoms": 71, "contact_atoms_over_3.6_angstrom_from_the_semiconductors": 26, "structure_from_the_learned_potential": {"lattice_angstrom": [[8.349, 5.904, 0.0], [-8.349, 5.904, 0.0], [-1.459, -1.266, 39.124]], "species": ["Ni", "Ni", "Ni", "Ni", "Ni", "Ni", "Ni", "Ni", "La", "La", "P", "P", "Ni", "P", "La", "La", "La", "P", "Ni", "Ni", "P", "Ni", "La", "La", "In", "La", "In", "In", "In", "La", "In", "In", "P", "P", "P", "In", "P", "In", "P", "In", "P", "P", "In", "In", "In", "P", "In", "In", "In", "In", "P", "P", "P", "P", "In", "In", "In", "In", "P", "P", "P", "P", "In", "In", "In", "In", "P", "P", "P", "P", "In", "In", "In", "In", "P", "P", "P", "P", "In", "In", "In", "In", "P", "P", "P", "P", "In", "In", "In", "In", "P", "P", "P", "P", "In", "In", "P", "In", "P", "In", "P", "P", "In", "In", "P", "P", "P", "In", "In", "In", "La", "La", "P", "La", "In", "P", "La", "La", "P", "Ni", "P", "Ni", "Ni", "Ni", "La", "P", "Ni", "Ni", "Ni", "Ni", "Ni", "P", "Ni", "Ni", "La", "Ni", "La", "Ni", "Ni", "La", "La", "La", "La", "Ni", "Ni", "La", "La", "Ni", "Ni", "Ni", "Ni", "Ni", "Ni", "Ni", "Ni", "La", "La", "Ni", "Ni", "La", "La", "La", "La", "Ni", "Ni", "La", "La"], "cartesian_positions_angstrom": [[-4.358, 6.508, -16.935], [2.404, 2.772, -16.842], [6.606, 5.711, -16.747], [0.012, 9.455, -16.635], [-2.312, 2.212, -16.53], [1.779, 5.099, -16.487], [-2.585, 4.94, -16.266], [1.599, 7.503, -16.141], [-5.552, 4.038, -15.568], [-0.798, 6.739, -15.129], [-1.518, 9.837, -15.155], [2.993, 4.038, -14.955], [-0.148, 11.479, -14.77], [-2.632, 3.424, -14.675], [0.274, 2.799, -14.572], [-4.615, 7.055, -14.489], [5.053, 6.379, -14.352], [2.032, 7.782, -13.933], [1.803, 5.578, -13.884], [-6.702, 5.97, -13.255], [-0.612, 0.671, -12.803], [-1.674, 2.656, -12.546], [0.076, 9.616, -12.44], [-4.197, 3.782, -12.237], [-0.145, 5.096, -12.086], [3.565, 3.642, -12.032], [-2.369, 7.132, -11.993], [2.745, 6.735, -11.6], [-5.421, 6.541, -11.109], [6.208, 6.219, -10.3], [-1.922, 3.49, -9.91], [-2.131, 8.608, -9.544], [0.294, 4.613, -9.459], [-4.335, 4.687, -9.477], [-0.054, 10.256, -9.465], [2.097, 8.748, -9.478], [4.179, 4.382, -9.301], [2.054, 2.753, -9.268], [-2.076, 1.589, -7.524], [-0.056, 11.752, -7.318], [-2.067, 7.37, -7.308], [2.122, 7.422, -7.301], [0.046, 5.941, -7.29], [4.198, 5.945, -7.255], [-4.156, 5.928, -7.255], [-6.302, 7.292, -7.175], [-2.087, 8.855, -5.218], [2.087, 2.952, -5.218], [2.087, 8.855, -5.218], [-2.087, 2.952, -5.218], [-4.174, 4.428, -5.218], [0.0, 10.331, -5.218], [0.0, 4.428, -5.218], [4.174, 4.428, -5.218], [0.0, 0.0, -3.131], [4.174, 5.904, -3.131], [-4.174, 5.904, -3.131], [0.0, 5.904, -3.131], [-2.087, 7.38, -3.131], [-6.262, 7.38, -3.131], [2.087, 7.38, -3.131], [6.262, 7.38, -3.131], [2.087, 2.952, -1.044], [-2.087, 2.952, -1.044], [-2.087, 8.855, -1.044], [2.087, 8.855, -1.044], [0.0, 10.331, -1.044], [4.174, 4.428, -1.044], [-4.174, 4.428, -1.044], [0.0, 4.428, -1.044], [4.174, 5.904, 1.044], [0.0, 5.904, 1.044], [-8.349, 5.904, 1.044], [-4.174, 5.904, 1.044], [-6.262, 7.38, 1.044], [6.262, 7.38, 1.044], [-2.087, 7.38, 1.044], [2.087, 7.38, 1.044], [-2.087, 2.952, 3.131], [2.087, 8.855, 3.131], [2.087, 2.952, 3.131], [-2.087, 8.855, 3.131], [4.174, 4.428, 3.131], [0.0, 4.428, 3.131], [0.0, 10.331, 3.131], [-4.174, 4.428, 3.131], [0.0, 5.904, 5.218], [-4.174, 5.904, 5.218], [4.174, 5.904, 5.218], [0.0, 0.0, 5.218], [6.262, 7.38, 5.218], [2.087, 7.38, 5.218], [-6.262, 7.38, 5.218], [-2.087, 7.38, 5.218], [-2.08, 9.046, 7.172], [2.105, 8.923, 7.228], [4.05, 4.403, 7.312], [-2.103, 2.893, 7.331], [-4.129, 4.477, 7.341], [2.033, 2.781, 7.416], [-0.017, 4.422, 7.394], [0.087, 10.479, 7.434], [-7.373, 6.5, 9.181], [-4.259, 6.297, 9.21], [6.346, 7.119, 9.29], [-2.046, 7.808, 9.351], [2.134, 7.341, 9.349], [-0.124, 6.044, 9.411], [4.139, 5.714, 9.535], [1.983, 9.477, 10.74], [-1.269, 10.703, 10.907], [-1.085, 3.256, 11.075], [-3.89, 4.546, 11.272], [-2.229, 6.847, 11.994], [4.123, 3.742, 12.085], [1.626, 3.187, 12.14], [1.661, 6.184, 12.397], [-6.11, 6.213, 12.578], [6.548, 7.228, 13.125], [0.28, 1.838, 13.299], [0.174, 9.103, 13.372], [5.128, 5.638, 13.498], [-0.587, 11.264, 13.621], [-2.061, 9.266, 13.604], [4.137, 8.856, 13.75], [-0.636, 5.024, 13.942], [-0.844, 7.195, 14.392], [-2.756, 5.406, 14.574], [-1.471, 3.125, 14.626], [1.525, 7.867, 14.631], [1.265, 10.348, 14.944], [-3.082, 7.649, 14.904], [3.207, 6.108, 14.944], [4.512, 3.955, 15.126], [1.812, 3.582, 15.171], [0.581, 0.801, 15.39], [6.069, 6.407, 15.944], [1.15, 6.246, 16.346], [-3.021, 3.342, 16.536], [-5.122, 6.023, 16.425], [-0.863, 9.121, 16.426], [-1.571, 5.656, 16.975], [2.603, 8.543, 17.091], [0.485, 11.157, 17.286], [-3.762, 8.247, 17.006], [3.613, 5.152, 17.863], [-0.333, 2.346, 17.785], [1.07, 4.662, 18.374], [5.302, 7.64, 18.53], [0.784, 7.082, 18.66], [-3.449, 4.214, 18.729], [2.806, 2.712, 18.704], [6.971, 5.664, 18.83], [0.332, 9.494, 19.101], [-3.841, 6.686, 18.952], [-2.386, 9.033, 19.629], [-6.53, 6.115, 19.576], [0.943, 3.105, 20.313], [5.135, 5.987, 20.412], [3.125, 8.643, 20.405], [-1.148, 5.736, 20.392], [-1.837, 2.459, 21.044], [2.247, 5.322, 21.175], [0.357, 7.888, 20.92], [-3.786, 5.151, 20.915], [-4.774, 7.904, 21.807], [-0.576, 10.903, 21.737]]}, "structure_relaxed_in_r2scan": {"lattice_angstrom": [[8.349, 5.904, 0.0], [-8.349, 5.904, 0.0], [-1.434, -1.265, 39.212]], "species": ["Ni", "Ni", "Ni", "Ni", "Ni", "Ni", "Ni", "Ni", "La", "La", "P", "P", "Ni", "P", "La", "La", "La", "P", "Ni", "Ni", "P", "Ni", "La", "La", "In", "La", "In", "In", "In", "La", "In", "In", "P", "P", "P", "In", "P", "In", "P", "In", "P", "P", "In", "In", "In", "P", "In", "In", "In", "In", "P", "P", "P", "P", "In", "In", "In", "In", "P", "P", "P", "P", "In", "In", "In", "In", "P", "P", "P", "P", "In", "In", "In", "In", "P", "P", "P", "P", "In", "In", "In", "In", "P", "P", "P", "P", "In", "In", "In", "In", "P", "P", "P", "P", "In", "In", "P", "In", "P", "In", "P", "P", "In", "In", "P", "P", "P", "In", "In", "In", "La", "La", "P", "La", "In", "P", "La", "La", "P", "Ni", "P", "Ni", "Ni", "Ni", "La", "P", "Ni", "Ni", "Ni", "Ni", "Ni", "P", "Ni", "Ni", "La", "Ni", "La", "Ni", "Ni", "La", "La", "La", "La", "Ni", "Ni", "La", "La", "Ni", "Ni", "Ni", "Ni", "Ni", "Ni", "Ni", "Ni", "La", "La", "Ni", "Ni", "La", "La", "La", "La", "Ni", "Ni", "La", "La"], "cartesian_positions_angstrom": [[-4.277, 6.562, -16.983], [2.404, 2.758, -16.9], [6.578, 5.845, -16.79], [0.057, 9.54, -16.728], [-2.324, 2.31, -16.552], [1.739, 5.067, -16.572], [-2.523, 4.992, -16.311], [1.647, 7.5, -16.197], [-5.532, 4.134, -15.614], [-0.794, 6.88, -15.167], [-1.492, 9.967, -15.319], [2.988, 4.069, -15.002], [-0.076, 11.51, -14.78], [-2.633, 3.523, -14.682], [0.236, 2.781, -14.663], [-4.581, 7.156, -14.499], [5.013, 6.423, -14.368], [2.154, 7.855, -14.0], [1.745, 5.653, -13.981], [-6.691, 6.05, -13.236], [-0.674, 0.715, -12.804], [-1.675, 2.755, -12.57], [0.146, 9.691, -12.47], [-4.238, 3.783, -12.272], [-0.252, 5.212, -12.169], [3.197, 3.76, -12.016], [-2.391, 7.379, -12.04], [2.641, 6.817, -11.602], [-5.388, 6.577, -11.078], [6.17, 6.19, -10.277], [-1.894, 3.494, -9.967], [-2.096, 8.596, -9.496], [0.324, 4.615, -9.532], [-4.335, 4.673, -9.498], [-0.045, 10.294, -9.477], [2.081, 8.77, -9.473], [4.199, 4.348, -9.292], [2.073, 2.727, -9.212], [-2.087, 1.605, -7.551], [-0.083, 11.753, -7.319], [-2.054, 7.334, -7.284], [2.114, 7.419, -7.307], [0.062, 5.897, -7.327], [4.194, 5.936, -7.268], [-4.153, 5.9, -7.27], [-6.307, 7.261, -7.143], [-2.087, 8.855, -5.218], [2.087, 2.952, -5.218], [2.087, 8.855, -5.218], [-2.087, 2.952, -5.218], [-4.174, 4.428, -5.218], [0.0, 10.331, -5.218], [0.0, 4.428, -5.218], [4.174, 4.428, -5.218], [0.0, 0.0, -3.131], [4.174, 5.904, -3.131], [-4.174, 5.904, -3.131], [0.0, 5.904, -3.131], [-2.087, 7.38, -3.131], [-6.262, 7.38, -3.131], [2.087, 7.38, -3.131], [6.262, 7.38, -3.131], [2.087, 2.952, -1.044], [-2.087, 2.952, -1.044], [-2.087, 8.855, -1.044], [2.087, 8.855, -1.044], [0.0, 10.331, -1.044], [4.174, 4.428, -1.044], [-4.174, 4.428, -1.044], [0.0, 4.428, -1.044], [4.174, 5.904, 1.044], [0.0, 5.904, 1.044], [-8.349, 5.904, 1.044], [-4.174, 5.904, 1.044], [-6.262, 7.38, 1.044], [6.262, 7.38, 1.044], [-2.087, 7.38, 1.044], [2.087, 7.38, 1.044], [-2.087, 2.952, 3.131], [2.087, 8.855, 3.131], [2.087, 2.952, 3.131], [-2.087, 8.855, 3.131], [4.174, 4.428, 3.131], [0.0, 4.428, 3.131], [0.0, 10.331, 3.131], [-4.174, 4.428, 3.131], [0.0, 5.904, 5.218], [-4.174, 5.904, 5.218], [4.174, 5.904, 5.218], [0.0, 0.0, 5.218], [6.262, 7.38, 5.218], [2.087, 7.38, 5.218], [-6.262, 7.38, 5.218], [-2.087, 7.38, 5.218], [-2.066, 9.032, 7.148], [1.978, 8.936, 7.222], [4.051, 4.389, 7.266], [-2.147, 2.903, 7.318], [-4.196, 4.439, 7.309], [1.954, 2.892, 7.39], [-0.099, 4.484, 7.35], [-0.001, 10.512, 7.494], [-6.838, 7.174, 9.696], [-4.214, 6.128, 9.264], [6.257, 7.131, 9.239], [-2.121, 7.815, 9.373], [2.099, 7.322, 9.356], [-0.179, 6.062, 9.406], [4.121, 5.752, 9.443], [2.087, 9.523, 10.61], [-1.032, 10.795, 10.531], [-0.992, 3.199, 11.0], [-3.754, 4.382, 11.306], [-2.227, 6.783, 11.991], [4.253, 3.87, 11.917], [1.823, 2.994, 12.012], [1.654, 6.12, 12.283], [-6.004, 5.949, 12.709], [6.69, 7.133, 13.046], [0.421, 1.728, 13.255], [0.208, 9.091, 13.419], [5.235, 5.576, 13.518], [-0.505, 11.196, 13.588], [-2.038, 9.186, 13.518], [4.272, 8.684, 13.708], [-0.552, 4.966, 13.808], [-0.744, 7.141, 14.358], [-2.684, 5.343, 14.594], [-1.411, 3.073, 14.526], [1.618, 7.862, 14.604], [1.276, 10.273, 15.081], [-2.962, 7.625, 14.883], [3.265, 6.061, 14.877], [4.58, 3.912, 15.133], [1.89, 3.59, 15.008], [0.702, 0.775, 15.413], [6.213, 6.415, 15.916], [1.307, 6.299, 16.382], [-2.896, 3.291, 16.544], [-5.024, 6.063, 16.414], [-0.827, 9.113, 16.466], [-1.474, 5.594, 16.908], [2.669, 8.541, 17.096], [0.567, 11.182, 17.365], [-3.595, 8.208, 17.012], [3.675, 5.12, 17.805], [-0.205, 2.316, 17.794], [1.14, 4.711, 18.393], [5.372, 7.656, 18.548], [0.811, 7.128, 18.678], [-3.397, 4.216, 18.72], [2.896, 2.727, 18.67], [6.98, 5.676, 18.857], [0.343, 9.529, 19.164], [-3.753, 6.684, 18.96], [-2.345, 9.086, 19.71], [-6.442, 6.148, 19.614], [0.996, 3.072, 20.29], [5.147, 6.087, 20.452], [3.165, 8.666, 20.45], [-1.087, 5.787, 20.414], [-1.831, 2.516, 21.08], [2.263, 5.289, 21.242], [0.461, 7.891, 20.971], [-3.739, 5.14, 20.905], [-4.751, 7.938, 21.843], [-0.546, 10.946, 21.781]]}}], "notes_on_the_results": {"notes": ["in cell 1 the two interfaces together are rich in the semiconductor's anions, as the search could choose among a face's endings and add atoms; a real contact with fewer to draw on could have another barrier", "the chemical potentials given are in the middle of the range that the two crystals allow; the search could add or remove atoms at those, as if from a reservoir, and the interface energy includes what that gained; had the two crystals been their only source, with pure elements left over, the same cells would give about −1.3 J/m², or less if those elements reacted in turn", "in its cell the two crystals have mixed, so the interface isn't abrupt: the barrier there is that of the mixed layer found, and not of the contact's own crystal and face, and the interface energy includes the heat of that reaction, as far as this thin cell and short search let it go"]}, "run_times": ["structure search with the learned potential PET-MAD (167 atoms): 946 s on 16 vCPUs (AMD EPYC).", "r²SCAN relaxation in our DFT code (167 atoms): 601 s on 16 vCPUs (AMD EPYC).", "r²SCAN single point in our DFT code (167 atoms): 700 s on 60 vCPUs (AMD EPYC)."]}